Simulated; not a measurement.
{"formula": "Li4BiRhO6", "space_group": "C2", "property": "phonon spectrum", "method": {"name": "harmonic phonons by finite displacements in r²SCAN", "program": "The DFT code for the forces and phonopy 4.13 for the interpolation, with our own scripts for the force constants and sums", "known_error": "In our tests of r²SCAN on insulators without moments, the highest optical frequency at Γ, without any longitudinal shift, was typically 1.3% from the measured one (91 crystals) and the entropy at 298 K 1.2% (62), with nine in ten within about 6 and 4%, but one soft polar mode was 30% too low."}, "notes": ["The force constants are from frozen waves at 6 distinct wavevectors, on a superlattice that is at least 10 Å across.", "The LO–TO splitting is from Born charges and ε∞ found by perturbation theory with r²SCAN.", "The optical frequencies at Γ are without the shift of the longitudinal modes.", "The sums over the modes are given whether or not the crystal survives to each temperature, and leave out anharmonicity and thermal expansion.", "An instability between the calculated wavevectors could be missed, as could a weak one to a uniform strain.", "The Debye temperature is that of a Debye spectrum with the same mean frequency, and can lie far from the usual one, which rests on the sound waves.", "The dispersion's lines are in the reciprocal axes of the conventional cell, and run from Γ up to the wave that doubles the primitive cell. A point with * is interpolated, which is least sure for the lowest branches, and can make a real mode imaginary. At ζ = 0 the longitudinal modes have their shift for that direction.", "Wavevectors q are in the reciprocal axes of the conventional cell. After ≡ comes the shortest equivalent one.", "The vibrations are calculated without spin–orbit coupling, which can shift them with such heavy atoms.", "The remaining notes are on the crystal's structure and ground state.", "In our tests on compounds of Rh, Ir, Pd, Pt or Au with oxygen or a halogen, the gap in r²SCAN was typically 30 to 50% narrower than HSE06's, which may itself be too wide."], "structure": {"cell": {"a": 5.289, "b": 9.312, "c": 5.121, "beta": 108.4}, "sites": [["Li", "2a", 0, 0, 0], ["Li", "2a", 0, 0.2966, 0], ["Li", "2a", 0, 0.6169, 0], ["Li", "2b", 0, 0.4689, 0.5], ["Bi", "2b", 0, 0.8036, 0.5], ["Rh", "2b", 0, 0.1349, 0.5], ["O", "4c", 0.2283, 0.9755, 0.7393], ["O", "4c", 0.2329, 0.2898, 0.7342], ["O", "4c", 0.245, 0.1391, 0.2631]], "relaxed_in": "r²SCAN", "starting_structure": "a calculated one from the Open Quantum Materials Database"}, "values": {"has_imaginary_modes": false, "highest_frequency_cm-1": 639, "optical_frequencies_at_gamma_cm-1": [120, 156, 168, 195, 206, 208, 231, 243, 254, 277, 290, 310, 311, 321, 336, 357, 359, 364, 365, 382, 395, 442, 442, 461, 463, 486, 502, 502, 509, 528, 534, 553, 564], "highest_longitudinal_frequency_at_gamma_cm-1": 639, "frequencies_at_zone_boundary_cm-1": {"q = (0, 0, 1/2)": [54, 59, 104, 148, 164, 165, 205, 206, 223, 234, 244, 259, 266, 304, 304, 313, 323, 324, 336, 357, 372, 379, 388, 432, 441, 454, 473, 482, 486, 490, 500, 515, 523, 534, 608, 627], "q = (1, 0, 0) ≡ (0, 1, 0)": [59, 91, 110, 134, 150, 172, 182, 210, 226, 229, 248, 254, 266, 272, 301, 308, 319, 334, 342, 345, 364, 379, 380, 408, 431, 458, 464, 478, 491, 505, 509, 524, 526, 550, 569, 584], "q = (1/2, 1/2, 1/2)": [72, 88, 127, 132, 168, 181, 188, 201, 219, 231, 239, 248, 268, 273, 293, 303, 316, 321, 341, 351, 356, 366, 380, 416, 445, 454, 470, 482, 484, 497, 512, 522, 533, 545, 572, 582], "q = (1, 0, 1/2) ≡ (0, 1, 1/2)": [75, 96, 132, 141, 163, 176, 186, 191, 213, 250, 253, 259, 266, 274, 300, 304, 312, 328, 343, 346, 349, 364, 377, 420, 444, 462, 466, 480, 495, 499, 504, 521, 526, 545, 567, 584], "q = (1/2, 1/2, 0)": [79, 91, 105, 139, 164, 182, 202, 205, 213, 230, 261, 265, 270, 279, 289, 306, 322, 334, 342, 347, 356, 362, 391, 401, 439, 456, 472, 484, 492, 500, 505, 519, 522, 538, 576, 583]}, "dispersion_cm-1": {"(ζ, 0, 0)": {"ζ = 0": [0, 0, 0, 126, 156, 181, 196, 205, 228, 243, 248, 261, 277, 293, 310, 311, 331, 336, 359, 359, 365, 365, 393, 396, 442, 443, 463, 479, 495, 502, 509, 518, 528, 553, 564, 585], "ζ = 1/2*": [78, 86, 121, 131, 174, 175, 203, 208, 210, 226, 258, 268, 269, 278, 290, 312, 319, 337, 344, 349, 357, 368, 379, 401, 442, 453, 464, 485, 490, 504, 511, 513, 523, 547, 568, 585], "ζ = 1": [59, 91, 110, 134, 150, 172, 182, 210, 226, 229, 248, 254, 266, 272, 301, 308, 319, 334, 342, 345, 364, 379, 380, 408, 431, 458, 464, 478, 491, 505, 509, 524, 526, 550, 569, 584]}, "(0, ζ, 0)": {"ζ = 0": [0, 0, 0, 120, 168, 189, 195, 208, 231, 242, 252, 254, 279, 290, 311, 316, 321, 343, 357, 359, 364, 369, 382, 395, 442, 460, 461, 467, 486, 502, 504, 525, 534, 553, 563, 581], "ζ = 1/2*": [36, 59, 92, 120, 165, 177, 192, 207, 229, 231, 258, 259, 275, 278, 295, 311, 320, 337, 349, 354, 365, 373, 378, 404, 442, 446, 461, 479, 479, 508, 516, 533, 537, 544, 551, 588], "ζ = 1": [59, 91, 110, 134, 150, 172, 182, 210, 226, 229, 248, 254, 266, 272, 301, 308, 319, 334, 342, 345, 364, 379, 380, 408, 431, 458, 464, 478, 491, 505, 509, 524, 526, 550, 569, 584]}, "(0, 0, ζ)": {"ζ = 0": [0, 0, 0, 138, 156, 169, 205, 208, 211, 235, 243, 258, 277, 290, 310, 314, 325, 336, 357, 359, 365, 373, 387, 423, 442, 456, 463, 485, 502, 502, 509, 527, 528, 534, 564, 639], "ζ = 1/4*": [38, 41, 80, 142, 157, 166, 204, 208, 219, 228, 249, 256, 278, 288, 309, 320, 321, 334, 338, 358, 374, 375, 387, 432, 436, 454, 467, 486, 495, 498, 504, 512, 525, 536, 589, 635], "ζ = 1/2": [54, 59, 104, 148, 164, 165, 205, 206, 223, 234, 244, 259, 266, 304, 304, 313, 323, 324, 336, 357, 372, 379, 388, 432, 441, 454, 473, 482, 486, 490, 500, 515, 523, 534, 608, 627]}}, "density_of_states": {"bin_width_cm-1": 40, "percent_of_modes": [0, 3, 4, 4, 8, 8, 10, 8, 11, 7, 3, 9, 11, 8, 4, 1]}, "mean_frequency_cm-1": 339, "mean_frequency_by_element_cm-1": {"Li": 308, "Bi": 149, "Rh": 265, "O": 404}, "debye_temperature_of_the_mean_frequency_K": 650, "widest_gap_cm-1": 0, "zero_point_energy_meV_per_atom": 63.0, "vibrational_free_energy_meV_per_atom": {"50 K": 63, "100 K": 62, "200 K": 54, "298 K": 38, "600 K": -46, "1000 K": -215}, "vibrational_entropy_J_per_K_mol_atoms": {"50 K": 1.0, "100 K": 3.9, "200 K": 11.6, "298 K": 18.7, "600 K": 34.0, "1000 K": 46.2}, "isochoric_heat_capacity_J_per_K_mol_atoms": {"50 K": 2.1, "100 K": 7.0, "200 K": 15.5, "298 K": 19.7, "600 K": 23.4, "1000 K": 24.4}, "isochoric_specific_heat_at_298_K_J_per_g_K": 0.541, "mean_on_site_force_constant_N_per_m": {"Li": 43, "Bi": 436, "Rh": 573, "O": 171}, "rms_displacement_along_one_axis_at_298_K_Å": {"Li": 0.137, "Bi": 0.066, "Rh": 0.063, "O": 0.086}, "rms_displacement_along_one_axis_at_0_K_Å": {"Li": 0.095, "Bi": 0.028, "Rh": 0.031, "O": 0.057}, "rms_displacement_by_axis_at_298_K_Å": {"Li": {"a": 0.136, "b": 0.151, "c": 0.124}, "Bi": {"a": 0.062, "b": 0.063, "c": 0.073}, "Rh": {"a": 0.059, "b": 0.062, "c": 0.065}, "O": {"a": 0.084, "b": 0.088, "c": 0.084}}}, "ground_state": {"method": "r²SCAN", "program": "dft", "energy_above_hull_meV_per_atom": 0, "magnetic_order": "none"}, "notes_on_the_results": {"notes": ["The zone's boundary is listed only where a wave doubles the cell. The softest mode there has 53% of its kinetic energy on Bi, 23% on Rh and 20% on O, and moves the atoms mostly along a.", "The spectrum has no gap wider than 6 cm⁻¹."]}, "run_times": {"this_property": ["r²SCAN single point, 43 runs (12 atoms, 192 k-points): 24 to 34 s each on 4 vCPUs (Intel Xeon), summing to 20 min.", "r²SCAN single point, 129 runs (24 atoms, 96 k-points): 7 to 47 s each on 16 vCPUs, summing to 39 min.", "r²SCAN DFPT permittivity and Born charges with their ground state (12 atoms, 192 k-points, further k-points of its own for the field's response): 23 s on 16 vCPUs (Intel Xeon).", "phonopy, phonon spectrum and thermal properties from given force constants (12 atoms): 7 s on 4 vCPUs (AMD EPYC).", "phonopy, phonon density of states from given force constants (12 atoms): 4 s on 4 vCPUs (AMD EPYC).", "phonopy, phonon dispersion from given force constants (12 atoms): 2 s on 4 vCPUs (AMD EPYC).", "Together these used 12 vCPU-hours."]}}